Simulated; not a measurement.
{"formula": "AgCN", "space_group": "R3m", "property": "infrared spectrum", "method": {"name": "r²SCAN+rVV10, from the harmonic vibrations at Γ and the Born charges, with the response to a field in r²SCAN", "program": "dft", "known_error": "In our tests of r²SCAN on 200 measured infrared and Raman lines of 41 crystals, half of the frequencies were within 1.6% and nine in ten within 7%, soft ones worst, but no intensity was compared with a measurement."}, "notes": ["By symmetry, the optical modes are 2A1 + 2E, seen in both Raman and infrared spectra.", "Only a few kinds of bond are examined in naming a mode's motion, so it may also stretch others.", "The lines are at their harmonic, transverse frequencies. Stability away from Γ wasn't calculated. Intensities are areas, averaged over directions and for a mole of the formula as it's written. A relative one has the largest as 100. Brackets give the direction of the field that is absorbed. Only the main shares of the kinetic energy are given.", "The remaining notes are on the crystal's structure and ground state.", "The gap in r²SCAN+rVV10 is typically 20 to 30% too narrow, by our tests."], "caution": "Some of these results are doubtful; see the notes after them.", "values": {"infrared_active_lines": 4, "strongest_line_cm-1": 2211, "its_intensity_km_per_mol": 206, "total_intensity_km_per_mol": 314, "highest_polar_longitudinal_frequency_cm-1": 2221, "lines": [{"frequency_cm-1": 119, "symmetry": "E (⊥ c)", "relative_intensity": 51, "raman_active": true, "kinetic_energy": "N 56%, C 25%, Ag 19%", "motion": "shifts CN groups"}, {"frequency_cm-1": 286, "symmetry": "E (⊥ c)", "relative_intensity": 0, "raman_active": true, "kinetic_energy": "C 66%, N 34%", "motion": "turns CN groups"}, {"frequency_cm-1": 508, "symmetry": "A1 (∥ c)", "relative_intensity": 2, "raman_active": true, "kinetic_energy": "N 44%, C 37%, Ag 19%", "motion": "shifts CN groups"}, {"frequency_cm-1": 2211, "symmetry": "A1 (∥ c)", "relative_intensity": 100, "raman_active": true, "kinetic_energy": "C 54%, N 46%", "motion": "stretches C–N"}]}, "structure": {"cell": {"a": 5.757, "c": 5.248}, "sites": [["Ag", "3a", 0, 0, 0], ["C", "3a", 0, 0, 0.3851], ["N", "3a", 0, 0, 0.6063]], "relaxed_in": "r²SCAN+rVV10", "starting_structure": "a calculated one from the Materials Project"}, "ground_state": {"method": "r²SCAN+rVV10", "program": "dft", "energy_above_hull_meV_per_atom": 507, "magnetic_order": "none"}, "notes_on_the_results": {"notes": ["The Born charges, as means over directions and each element's atoms, are 0.80 for Ag, 0.07 for C and −0.87 for N. A line's dipole needn't follow from the mean Born charges, since their principal values run from 0.30 to 1.05 for Ag, from −0.41 to 1.03 for C and from −1.33 to −0.64 for N.", "In this method a strain lowers the structure's energy, so it is mechanically unstable, and these values are for it undistorted."]}, "run_times": {"this_property": ["r²SCAN+rVV10 finite-difference Γ-point phonons with their ground state (3 atoms, 6×6×6 k-mesh): 14 s on 4 vCPUs (AMD EPYC).", "r²SCAN DFPT permittivity and Born charges with their ground state (3 atoms, 6×6×6 k-mesh, further k-points of its own for the field's response): 5 s on 4 vCPUs (AMD EPYC).", "Together these used 76 vCPU-seconds."]}}